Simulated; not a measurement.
{"formula": "LaFeC2", "space_group": "Amm2", "property": "magnetocrystalline anisotropy and orbital moments", "method": {"name": "r²SCAN with spin–orbit coupling, in the projected form, by second variation", "program": "dft", "known_error": "Our tests hardly cover such a crystal, and so don't give its error. r²SCAN has no unique form for spins that can tilt. On 60 random magnets with small cells, in the DFT code but with older PAW data and coarser k-meshes, the spin–orbit part in its multicollinear form, which we trust less, differed from the projected form's by a median of 21%, and had the other sign for 6. In the projected form, second variation came within 10% of self-consistent runs for 56 of the 58 of those that had both."}, "notes": ["In the calculated order, spins are opposed in half of the Fe–Fe pairs at 3.78 Å and in all at 4.13 Å. The real crystal's pattern can be another.", "The anisotropy is for 0 K, and includes the dipolar energy. We haven't tested the orbital moments against measurements.", "The remaining notes are on the crystal's structure and ground state.", "r²SCAN puts the magnetic metals Cr, Fe and Co too low in energy beside many of their compounds, so one that has been made can seem unstable, most of all where that element is among its competing phases.", "A non-collinear magnetic order, of which none was calculated, may be lower.", "r²SCAN can give a metal moments that are too large, or that the real one lacks, and can choose the wrong order."], "caution": "Some of these results are doubtful; see the notes after them.", "structure": {"cell": {"a": 4.134, "b": 4.587, "c": 6.014}, "sites": [["La", "2a", 0, 0, 0], ["Fe", "2b", 0.5, 0, 0.407], ["C", "4e", 0.5, 0.1524, 0.7171]], "relaxed_in": "r²SCAN", "starting_structure": "a calculated one, made by putting other elements into a structure from the Materials Project or the Crystallography Open Database and relaxing it with the learned potential PET-OMat"}, "values": {"anisotropy_constant_MJ_per_m3": 0.029, "anisotropy_energy_meV_per_magnetic_atom": 0.01, "easy_axis": "[0 0.32 1]", "hard_axis": "[0 1 −0.19]", "direction_is_clear_of_the_known_error": false, "orbital_moments_μB": {"spins along [0 0.32 1]": {"Fe": 0.044}, "spins along a": {"Fe": 0.029}}}, "ground_state": {"method": "r²SCAN", "program": "dft", "energy_above_hull_meV_per_atom": 29, "magnetic_order": "antiferromagnetic"}, "notes_on_the_results": {"notes": ["These values may be far off, even in sign, since it is an insulator whose Fe has 4 of one spin's d orbitals, and none of the other's, over 80% full.", "Spin–orbit coupling is added to the collinear state by second variation. In r²SCAN the spin moments within atomic spheres are Fe ±1.98 μB. Without spin–orbit coupling, and on a rough k-mesh, the gap is about 0.1 eV, though the ground state's bands touch or overlap between its points.", "The easiest direction comes out as [0 0.32 1]. Spins along a cost 0.0102 meV per magnetic atom more, and along [0 1 −0.19], the hardest, 0.2861. The barrier between the first two is K = 0.029 MJ/m³, to within about 0.010 from the k-points and their smearing. K is less than semilocal functionals usually miss by in an insulator, so which direction is easier isn't settled. The order has less symmetry than the crystal, and this is for the domain whose spins are reversed by the shortest step along [0 1 −1] and kept by that along [011].", "In meV per magnetic atom, the energy along a less that along [0 0.32 1] is made of −0.0017 from spin–orbit coupling in second variation and +0.0119 from the dipolar fields between the atoms (without a sample's shape). Half the change in each element's spin–orbit energy is La −0.0250, Fe +0.0267, C −0.0021. That splits what two elements cause together equally between them, and would add up to the first part if second order were exact.", "Orbital moments are means over a site's atoms, projected on orthogonalised (Löwdin) atomic orbitals, in second variation, and positive where parallel to the atom's spin.", "The elements' parts nearly cancel, so second variation may be far off a self-consistent result.", "The dipolar part is summed over the spin density of the run without spin–orbit coupling. It leaves out each atom's field on itself, taking an atom to be all the points that lie nearest to it. With touching spheres as the atoms, it would be +0.0167 meV per magnetic atom, in place of +0.0119.", "In its projected form, r²SCAN sees the spin density only along the direction that is being tested, so a tilt of the spins away from that direction has no exchange field.", "The finest k-mesh has 1,152 points, with a smearing of 0.05 eV. The directions are compared by their free energies at that smearing. Summing the second variation by tetrahedra, which have no smearing but converge more slowly with the k-mesh, would make the whole energy along a less that along [0 0.32 1] +0.0071 meV per magnetic atom, in place of +0.0102. The PAW data and the cutoff, of 561 eV, are the defaults of the DFT code.", "The remaining notes are on the crystal's structure and ground state.", "In its magnetic order, a distortion strains the crystal by up to 0.8% and shifts atoms by up to 0.03 Å, which is averaged out in the structure that is given."]}, "run_times": {"this_property": ["r²SCAN single point (8 atoms, 144 k-points, spin-polarised): 16 s on 4 vCPUs (Intel Xeon).", "NumPy and SciPy, dipolar sum over the spin density: 2 s on 4 vCPUs (Intel Xeon).", "r²SCAN single point with force-theorem magnetic anisotropy, continued from the converged state (8 atoms, 144 k-points, 1,152-point k-mesh for the non-self-consistent bands, spin-polarised): 2.4 min on 4 vCPUs (Intel Xeon).", "Together these used 11 vCPU-minutes."]}}